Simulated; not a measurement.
{"formula": "Ni0.75Co0.25O", "space_group": "Fm-3m", "property": "random alloy", "of": {"alloy": "Ni1-xCoxO", "x": 0.25}, "method": {"name": "r²SCAN+U (U = 2.3 eV on Co and 2.4 eV on Ni) on a special quasirandom cell of 64 atoms, at 0 K and without the entropy of mixing; the gap is HSE06's without spin–orbit coupling, from that cell's highest filled level to its lowest empty one", "program": "The DFT code, and icet 4.0 for the arrangement", "known_error": "In our tests on 44 magnetic insulators of 3d metals, HSE06 missed the measured gap, mostly an edge of absorption, by 0.7 eV on average, and was usually too wide."}, "notes": ["Those differ slightly, which adds to the error of any difference between the runs, and can by itself fail a check.", "The gap is that of one small arrangement, whose outermost levels may lie on a few atoms, so it can differ in a larger cell.", "r²SCAN+U can choose the wrong magnetic order for an end member, or give one to a crystal that really has none.", "The distances are means over each shared site's 6 nearest atoms.", "The formation energy is relative to Co's fitted energy, Ni's fitted energy and O₂'s fitted energy."], "values": {"band_gap_eV": 3.94, "mixing_energy_meV_per_atom": 3.2, "interaction_parameter_eV_per_shared_site": 0.034, "formation_energy_eV_per_atom": -1.23, "net_spin_moment_μB_per_atom": 0.0, "mean_sizes_of_spin_moments_in_atomic_spheres_μB": {"Co": 2.58, "Ni": 1.66}, "density_g_per_cm3": 6.69, "volume_Å3_per_atom": 9.28, "volume_above_vegards_law_percent": 0.0, "mean_nearest_neighbour_distances_Å": {"Ni–O": 2.1, "Co–O": 2.12}}, "structure": {"cell": {"a": 4.203}, "sites": [[{"Ni": 0.75, "Co": 0.25}, "4a", 0, 0, 0], ["O", "4b", 0.5, 0.5, 0.5]], "relaxed_in": "r²SCAN+U", "starting_structure": "one between the relaxed NiO and CoO, both begun in the structure of NiO, which is a measured one from the Crystallography Open Database"}, "ground_state": {"method": "r²SCAN+U", "program": "dft", "energy_above_hull_meV_per_atom": 3}, "notes_on_the_results": {"notes": ["The cell's spins were started in the antiferromagnetic order that was found for NiO, with its ions' orbitals filled as in the end members. No other start was tried, so a lower state may exist, and a real alloy's spins may be disordered. The mixing energy is taken from each end member's own lowest state, which for CoO is antiferromagnetic.", "The search for the arrangement kept half of the Co atoms on the sites of each direction of spin, as a random alloy has them on average.", "The structure is the supercell's average, in NiO's symmetry, and the atoms lie up to 0.04 Å from its sites. A learned potential took the relaxation's first steps, and DFT finished it.", "The CoO on the hull lies 4 meV per atom below its usual form, which is in space group Fm-3m (COD 1533087)."]}, "run_times": {"this_property": ["r²SCAN+U single point, 10 runs: from 2 s (2 atoms, 8×8×8 k-mesh, light settings) to 7 s (4 atoms, 1,323 k-points, spin-polarised) on 4 vCPUs (Intel Xeon), summing to 35 s.", "r²SCAN+U single point (64 atoms, 90 k-points, spin-polarised): 5.1 min on 16 vCPUs (Intel Xeon).", "r²SCAN+U relaxation, 2 runs (spin-polarised, 5 steps): 7 s (4 atoms, 256 k-points) and 10 s (2 atoms, 8×8×8 k-mesh) on 4 vCPUs (Intel Xeon).", "r²SCAN+U relaxation (64 atoms, 16 k-points, spin-polarised, 4 steps): 4.3 min on 16 vCPUs (Intel Xeon).", "r²SCAN+U single point with band energies, 2 runs (4 atoms, 1,323 k-points, spin-polarised): 10 s (bands at 35 k-points) and 11 s (bands at 156 k-points) on 4 vCPUs (Intel Xeon).", "r²SCAN+U single point with band energies, 2 runs (64 atoms, 90 k-points, spin-polarised): 10 min (bands at 7 k-points) and 12 min (bands at 78 k-points) on 16 vCPUs (Intel Xeon).", "The learned potential PET-OMat, first guess at the structure, which DFT may not use (2 atoms): 12 s on 4 vCPUs (AMD EPYC).", "r²SCAN+U single point, 3 runs (2 atoms, spin-polarised): from 3 s (432 k-points) to 18 s (8×8×8 k-mesh) on 4 vCPUs (AMD EPYC), summing to 25 s.", "r²SCAN+U search for the lowest filling of the orbitals, 4 runs (spin-polarised, light settings): from 3 s to 56 s (both of those: 4 atoms, 64 k-points) on 4 vCPUs (AMD EPYC), summing to 75 s.", "r²SCAN+U single point, 19 runs: from 4 s (2 atoms, 432 k-points, spin-polarised) to 12 s (4 atoms, 256 k-points, spin-polarised) on 4 vCPUs (AMD EPYC), summing to 2.0 min.", "r²SCAN+U relaxation, 6 runs (spin-polarised): from 8 s (2 atoms, 432 k-points, 6 steps) to 28 s (4 atoms, 256 k-points, 8 steps) on 4 vCPUs (AMD EPYC), summing to 70 s.", "r²SCAN+U relaxation (4 atoms, 864 k-points, spin-polarised, 2 steps): 11 s on 16 vCPUs (AMD EPYC).", "r²SCAN+U single point with band energies, 3 runs (4 atoms, 864 k-points, spin-polarised): from 8 s (bands at 7 k-points) to 12 s (bands at 154 k-points) on 4 vCPUs (AMD EPYC), summing to 29 s.", "The learned potential PET-OMat, relaxations of the shaken end members, with the choice of their supercell (64 atoms): 45 s on 4 vCPUs (AMD EPYC).", "icet and the learned potential PET-OMat, search for a special quasirandom structure, and its relaxation to start DFT from, 2 runs (64 atoms): 23 to 35 s each on 4 vCPUs (AMD EPYC).", "HSE06 single point with band energies (64 atoms, 8 k-points, bands at 2 k-points, spin-polarised): 9.0 min on 32 vCPUs (Intel Xeon).", "Together these used 14 vCPU-hours.", "Its runs, timed or not, include those on its pure end members."]}}